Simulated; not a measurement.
{"step": "(CH3)3CN* → CH3C(CH2)(CH3)N* + H*", "face": "tetragonal MoSi₂(110)", "about": "Part of a network of reactions for the thermal atomic layer deposition of MoSi2 on itself. The slab was cut from the crystal at rev-vdW-DF2's lattice (a = 3.215, c = 7.867 Å), and is 6.8 Å thick, with its lowest 50% of atoms held and Mo and Si outermost. In rev-vdW-DF2 its surface energy is 8% above that of the lowest face that was tried, (112), at chemical potentials midway between those of the film's equilibria with its two neighbouring solids. In rev-vdW-DF2's tests of this slab with Cl, CO and an adatom, a finer k-mesh than the energies' moved an energy of adsorption by up to 0.005 eV (0.2%), a wider cell (where the site was the same) by 0.007 eV (0.3%), and more held layers by 0.04 eV (2.1%), where the percentages are of those energies' mean size. The film is taken to be this form of the crystal, though it may grow in another, or be amorphous.", "method": "Plane-wave PAW DFT in our DFT code. rev-vdW-DF2 made the structures and vibrations, from starts that learned potentials proposed, and r²SCAN+rVV10, optB88-vdW and RPBE are single points on those structures. optB88-vdW is close kin to rev-vdW-DF2, so their agreement shows little, and RPBE has no dispersion, so it binds large fragments too weakly. A star marks what is adsorbed. Each fragment is alone in its cell on a clean face, where a film that grows is crowded and rough. Energies are electronic, with no zero-point energy unless they say so. The slab is Mo28Si56, with its lowest 42 atoms held, in a cell of 1.25 nm² by 25 Å, with a dipole correction. Its k-mesh is 2×2 shifted for structures and 3×3 for energies, which are extrapolated from a Gaussian smearing of 0.2 eV. Each energy had a search for lower electronic states. rev-vdW-DF2's also tested for a magnet, and the other methods have spin only where it found one. Wavenumbers are with the slab held still, so by the reduced mass the stretch of a bond to one of its atoms is too low, by up to about half where that atom is much the lighter. Reactants and products are each at their lowest found, and apart, from runs that aren't among those timed here. Atoms count as bonded within 1.22 times the sum of their covalent radii plus 0.1 Å, and hollows of different stacking aren't told apart.", "search": "The learned potential PET-MAD began 18 scans and 40 guesses with the bonds half made, and refined the lowest, which it also tried at 24 other places. Another learned potential climbed from 32 copies of the lowest tops. DFT tried 2 of the lowest paths, and a lower one may exist. Moves between sites and conformers are taken to be faster than the step. One calculator jumped between all these structures, which is the likely cause of any warning on its trajectory's energy.", "known_errors": ["Against 15 barriers of small molecules on Ru, Rh, Ir and NiAl, derived from measurements (three are those of functionals that match molecular beams, one of them RPBE), the mean absolute error was 0.41 eV (46% of the mean size) in rev-vdW-DF2, 0.50 (55%) in r²SCAN+rVV10, 0.35 (39%) in optB88-vdW and 0.16 (18%) in RPBE. On average rev-vdW-DF2 put the 7 from the gas 0.56 eV (77%) too low, the 5 splittings on the surface 0.29 eV (31%) too low and the 3 recombinations 0.28 eV (22%) too high. In rev-vdW-DF2, 29 differences between them of over 0.2 eV (0.87 on average) were 58% off, and 86% had the right sign. So rev-vdW-DF2 missed our pass mark (0.2 eV and 25%, with differences under 50% off and 85% right in sign). RPBE met it. Trends between faces are barely tested. No measured case had a halogen, a precursor or a large ligand, or was on Mo or a silicide.", "A random 162 steps were searched again on PET-MAD alone, about three times as hard and from another seed. In rev-vdW-DF2 its top was over 0.1 eV lower (about 14% of a typical barrier) in 24, and that much higher in 11. Only 10 of the lower ones were converged saddles that lead to the products, and those were at most 0.5 eV lower.", "As a test of the program alone, VASP made r²SCAN+rVV10 single points on the same structures for 1099 steps of smaller fragments without spin. Its barriers differed from our DFT code's by a mean 0.004 eV (0.6% of their mean size), and by at most 0.03."], "outcome": "The top is a saddle that was converged on DFT's forces, with a negative curvature along its mode. DFT relaxations from its two sides gave the structures before and after it. Those could stop at 0.05 eV/Å, so either may be a shelf and no true minimum.", "top_above_the_reactants_eV": {"rev-vdW-DF2": 1.11, "r²SCAN+rVV10": 1.22, "optB88-vdW": 1.21, "RPBE": 1.27, "range": "0.16 eV, 13% of their mean size (0.11 eV without RPBE)"}, "reaction_energy_eV": {"rev-vdW-DF2": 0.5, "r²SCAN+rVV10": 0.62, "optB88-vdW": 0.52, "RPBE": 0.68, "range": "0.18 eV, 31% of their mean size (0.12 eV without RPBE)", "signs": "agree"}, "rates": {"about": "By transition-state theory, at kT/h over the highest in free energy of the top and the two sides, with no tunnelling, diffusion or count of equivalent paths. Where two fragments meet, a constant is per site, and is to be multiplied by both coverages. The adsorbate's atoms vibrate harmonically on a rigid slab, with imaginary modes and those under 50 cm⁻¹ raised to that, which understates the entropy of what is loosely bound.", "°C": [200, 300, 400], "forward": {"rev-vdW-DF2_zero_point_change_to_the_top_eV": -0.15, "rev-vdW-DF2_prefactor_over_the_top_at_300_°C_per_s": "1.2e+12", "log10_rate_constant_per_s": {"rev-vdW-DF2": [1.9, 3.7, 5.0], "r²SCAN+rVV10": [0.7, 2.7, 4.1], "optB88-vdW": [0.8, 2.8, 4.2], "RPBE": [0.1, 2.3, 3.7], "range": [1.8, 1.4, 1.3], "range_without_RPBE": [1.2, 1.0, 0.9]}}, "backward": {"rev-vdW-DF2_zero_point_change_to_the_top_eV": 0.02, "rev-vdW-DF2_prefactor_over_the_top_at_300_°C_per_s": "3.2e+12", "log10_rate_constant_per_s": {"rev-vdW-DF2": [5.9, 7.0, 7.8], "r²SCAN+rVV10": [5.9, 7.1, 7.9], "optB88-vdW": [5.1, 6.4, 7.3], "RPBE": [6.0, 7.2, 8.0], "range": [0.9, 0.8, 0.7], "range_without_RPBE": [0.8, 0.7, 0.6]}}}, "in_rev-vdW-DF2": {"apart": {"(CH3)3CN*": "N to 1 Mo and 2 Si", "CH3C(CH2)(CH3)N*": "C to 1 Mo; N to 1 Mo and 2 Si", "H*": "H to 1 Mo"}, "along_the_path": {"before": {"eV_against_the_top_on_the_structures_mesh": -1.12, "parting_C10–H13_Å": 1.11, "bonded": "N to 1 Mo and 2 Si"}, "top": {"eV_against_the_top_on_the_structures_mesh": 0.0, "parting_C10–H13_Å": 1.68, "bonded": "C to 1 Mo; H to 1 Mo and 1 Si; N to 1 Mo and 2 Si"}, "after": {"eV_against_the_top_on_the_structures_mesh": -0.08, "parting_C10–H13_Å": 2.11, "bonded": "C to 1 Mo; H to 1 Mo and 1 Si; N to 2 Mo and 2 Si"}}, "at_the_top": {"bonds_to_the_slab_Å": {"C10–Mo(s)": [2.37], "H13–Mo(s)": [1.78], "H13–Si(s)": [1.89], "N14–Si(s)": [1.84, 1.84], "N14–Mo(s)": [2.36]}, "own_bonds_Å": {"C1–C5": 1.53, "C5–C6": 1.52, "C5–C10": 1.55, "C5–N14": 1.51}, "bader_charge_e": -1.77, "bader_charges_e": {"C1": 0.01, "C5": 0.32, "C6": 0.01, "C10": -0.21, "N14": -1.72}, "work_function_eV": {"clean": 4.45, "with_it": 3.99}, "d_band_centre_of_the_bonded_atoms_when_clean_eV": -0.11, "largest_move_of_a_slab_atom_Å": 0.17, "wavenumbers_cm-1": "721i 76 100 125 230 244 270 290 330 373 406 437 508 570 631 723 783 885 913 944 980 1036 1098 1134 1177 1236 1343 1361 1404 1419 1421 1437 1444 1684 2916 2919 2949 2980 2987 3003 3010 3014", "structure_Å": "C1 0.00 0.00 3.23; H2 0.19 1.09 3.25; H3 -0.05 -0.37 4.26; H4 0.85 -0.49 2.72; C5 -1.31 -0.29 2.50; C6 -2.47 0.40 3.21; H7 -2.54 0.04 4.25; H8 -2.33 1.49 3.23; H9 -3.43 0.19 2.71; C10 -1.55 -1.81 2.34; H11 -2.41 -2.13 2.95; H12 -0.67 -2.41 2.64; H13 -2.36 -2.80 1.25; N14 -1.22 0.25 1.09; Mo(s) -1.63 -1.79 -0.02; Si(s) -3.33 -3.82 -0.01; Si(s) 0.20 0.24 -0.07; Si(s) -2.56 0.73 -0.08"}}, "run_times": ["a search for a fragment's poses with the learned potential PET-MAD (98 atoms): 861 s on 16 vCPUs (Intel Xeon).", "a search for a step's saddles with the learned potential PET-MAD (98 atoms): 1,566 s on 16 vCPUs (Intel Xeon).", "rev-vdW-DF2 search for a saddle and its ends in our DFT code, with the learned potential PET-MAD choosing the steps (98 atoms): 878 s on 16 vCPUs (AMD EPYC).", "rev-vdW-DF2 relaxation of a slab in our DFT code (84 atoms): 23 s on 16 vCPUs (AMD EPYC).", "rev-vdW-DF2 single point on a slab in our DFT code, with a search for lower electronic states, 3 runs (84 to 98 atoms): 23 to 313 s each on 16 vCPUs (AMD EPYC, Intel Xeon).", "r²SCAN+rVV10 single point on a slab in our DFT code, with a search for lower electronic states, 2 runs (84 to 98 atoms): 89 to 165 s each on 16 vCPUs (AMD EPYC).", "optB88-vdW single point on a slab in our DFT code, with a search for lower electronic states, 2 runs (84 to 98 atoms): 34 to 59 s each on 16 vCPUs (AMD EPYC, Intel Xeon).", "RPBE single point on a slab in our DFT code, with a search for lower electronic states, 2 runs (84 to 98 atoms): 37 to 127 s each on 16 vCPUs (AMD EPYC, Intel Xeon).", "searches for saddles and their ends with a learned potential, and not DFT (98 atoms): 25 s on one shared H100.", "rev-vdW-DF2 force constants of an adsorbate by finite differences in our DFT code, 3 runs (98 atoms): 400 to 910 s each on 16 vCPUs (AMD EPYC, Intel Xeon)."]}